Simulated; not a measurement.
{"step": "CH4* → CH3* + H*", "covered_by": "CH3*, 5 in the cell, or 5.3 a nm²", "face": "NiAl(110)", "about": "Part of a network of reactions for the thermal atomic layer deposition of NiAl on itself. The slab was cut from the crystal at rev-vdW-DF2's lattice (a = 2.881 Å), and is 6.2 Å thick, with its lowest 50% of atoms held and Al and Ni outermost. In rev-vdW-DF2 it had the lowest surface energy of 8 endings of 5 low-index faces that aren't polar, each in its smallest cell, at chemical potentials midway between those of the film's equilibria with its two neighbouring solids. In rev-vdW-DF2's tests of this slab with Cl, CO and an adatom, a finer k-mesh than the energies' moved an energy of adsorption by up to 0.02 eV (1.2%), a wider cell (where the site was the same) by 0.01 eV (1.1%), and more held layers by 0.04 eV (2.9%), where the percentages are of those energies' mean size.", "method": "Plane-wave PAW DFT in our DFT code. rev-vdW-DF2 made the structures and vibrations, from starts that learned potentials proposed, and r²SCAN+rVV10, optB88-vdW and RPBE are single points on those structures. optB88-vdW is close kin to rev-vdW-DF2, so their agreement shows little. RPBE has no dispersion, so it binds large fragments too weakly, to the slab and to each other. A star marks what is adsorbed. Energies are electronic, with no zero-point energy unless they say so. PET-MAD ran with D3 dispersion. The slab is Al32Ni32, with its lowest 32 atoms held, in a cell of 0.94 nm² by 22.5 Å, with a dipole correction. Its k-mesh is 2×2 shifted for structures and 3×3 for energies, which are extrapolated from a Gaussian smearing of 0.2 eV. Each energy had a search for lower electronic states. rev-vdW-DF2's also tested for a magnet, and the other methods have spin only where it found one. In a bond or a structure the slab's atoms are marked (s) and the layer's (l), and z is from the slab's highest atom under the layer alone. Atoms count as bonded within 1.22 times the sum of their covalent radii plus 0.1 Å, and hollows of different stacking aren't told apart. Wavenumbers are with the slab held still, so by the reduced mass the stretch of a bond to one of its atoms is too low, by up to about half where that atom is much the lighter. The layer is held still too, so the stretch of a heavy atom's bond to one of its light atoms can be several times too low. The layer's copies are spectators, and whatever the equation names is added to them. Every structure has that same count, which stay whole on the slab but are arranged anew, and its energy is taken against the layer alone, as its own search arranged it, which needn't be the lowest way. What is added can squeeze the spectators into the rest of a small cell, which can cost more than on a wide face at this coverage. Only a metal atom that is added, bare or in a complex, may bond to spectators, and not if one of its ligands is their like. Any other bond to one counts as another species, and so as another step. Whether such a layer would form, or last at a process's temperature, isn't tested here. Each reactant and product is at its lowest found, in a cell of its own with the whole layer.", "the_layer_alone_in_rev-vdW-DF2": {"copies_by_their_bonds": {"C to 1 Al and 2 Ni": 2, "C to 1 Al": 2, "C to 1 Al and 1 Ni": 1}}, "search": "The learned potential PET-MAD began 18 scans and 40 guesses with the bonds half made, tried tops in 112 further arrangements of the spectators, and refined the lowest. DFT tried 3 of its lowest paths, and a lower one may exist. Moves between sites, of the spectators too, are taken to be faster than the step.", "known_errors": ["Against 15 barriers of small molecules on Ru, Rh, Ir and NiAl, derived from measurements (three are those of functionals that match molecular beams, one of them RPBE), the mean absolute error was 0.41 eV (46% of the mean size) in rev-vdW-DF2, 0.50 (55%) in r²SCAN+rVV10, 0.35 (39%) in optB88-vdW and 0.16 (18%) in RPBE. On average rev-vdW-DF2 put the 7 from the gas 0.56 eV (77%) too low, the 5 splittings on the surface 0.29 eV (31%) too low and the 3 recombinations 0.28 eV (22%) too high. In rev-vdW-DF2, 29 differences between them of over 0.2 eV (0.87 on average) were 58% off, and 86% had the right sign. So rev-vdW-DF2 missed our pass mark (0.2 eV and 25%, with differences under 50% off and 85% right in sign). RPBE met it. Trends between faces are barely tested. No measured case had a halogen, a precursor or a large ligand, or was on Mo or a silicide.", "That check is of clean faces. Among spectators only two values were checked, water's binding among O on Ru and CO's barrier to burning among O on Rh (with 0.44 of a layer, against the measured 0.5), and the mean absolute error was 0.18 eV (20% of the mean size) in rev-vdW-DF2, 0.33 (37%) in r²SCAN+rVV10, 0.18 (21%) in optB88-vdW and 0.27 (30%) in RPBE. These are too few for a pass.", "A lower arrangement may exist. A fragment that is no step's reactant has seldom had such a start.", "Of 161 random states and tops on covered faces, a search twice as long from another seed found one lower by over 0.1 eV for 29 (18%), by 1.12 eV at most, and only a higher one for 25. It found one for 1 of the 2 that had none.", "In 14 random cases with no spin in the narrower cells, VASP's r²SCAN+rVV10 gave the saddles' heights over their two ends within 0.008 eV of this program's on average (1.0% of their mean size), and 0.04 eV at worst."], "outcome": "The top is a saddle that was converged on DFT's forces, with a negative curvature along its mode. DFT relaxations from its two sides gave the structures before and after it. Those could stop at 0.05 eV/Å, so either may be a shelf and no true minimum.", "top_above_the_reactants_eV": {"covered": {"rev-vdW-DF2": 1.45, "r²SCAN+rVV10": 1.42, "optB88-vdW": 1.55, "RPBE": 1.75, "range": "0.33 eV, 21% of their mean size (0.13 eV without RPBE)"}, "clean": {"rev-vdW-DF2": 1.36, "r²SCAN+rVV10": 1.3, "optB88-vdW": 1.46, "RPBE": 1.67}}, "top_above_the_free_molecule_eV": {"covered": {"rev-vdW-DF2": 1.29, "r²SCAN+rVV10": 1.25, "optB88-vdW": 1.33, "RPBE": 1.81, "range": "0.56 eV, 39% of their mean size (0.08 eV without RPBE)", "signs": "agree"}, "clean": {"rev-vdW-DF2": 1.25, "r²SCAN+rVV10": 1.18, "optB88-vdW": 1.32, "RPBE": 1.72}}, "top_above_the_products_eV": {"covered": {"rev-vdW-DF2": 0.91, "r²SCAN+rVV10": 1.13, "optB88-vdW": 0.88, "RPBE": 0.74, "range": "0.39 eV, 43% of their mean size (0.25 eV without RPBE)"}, "clean": {"rev-vdW-DF2": 0.78, "r²SCAN+rVV10": 0.97, "optB88-vdW": 0.74, "RPBE": 0.64}}, "reaction_energy_eV": {"covered": {"rev-vdW-DF2": 0.54, "r²SCAN+rVV10": 0.29, "optB88-vdW": 0.67, "RPBE": 1.0, "range": "0.71 eV, 114% of their mean size (0.38 eV without RPBE)", "signs": "agree"}, "clean": {"rev-vdW-DF2": 0.58, "r²SCAN+rVV10": 0.33, "optB88-vdW": 0.72, "RPBE": 1.03}}, "rise_of_the_top_from_the_clean_face_eV": {"rev-vdW-DF2": 0.04, "r²SCAN+rVV10": 0.08, "optB88-vdW": 0.01, "RPBE": 0.1, "range": "0.09 eV, of values near zero (0.07 eV without RPBE)", "signs": "too near zero to tell"}, "rates": {"about": "By transition-state theory, at kT/h over the highest in free energy of the top and the two sides, with no tunnelling, diffusion or count of equivalent paths. Where two fragments meet, a constant is per site, and is to be multiplied by both coverages. The adsorbate's atoms vibrate harmonically on a rigid slab, with imaginary modes and those under 50 cm⁻¹ raised to that, which understates the entropy of what is loosely bound. They leave out the layer's own vibrations and the entropy of its arrangements.", "°C": [200, 300, 400], "forward": {"rev-vdW-DF2_zero_point_change_to_the_top_eV": -0.13, "rev-vdW-DF2_prefactor_over_the_top_at_300_°C_per_s": "3.7e+10", "log10_rate_constant_per_s": {"rev-vdW-DF2": [-3.5, -1.0, 0.7], "r²SCAN+rVV10": [-3.1, -0.7, 0.9], "optB88-vdW": [-4.5, -1.9, 0.0], "RPBE": [-6.6, -3.6, -1.5], "range": [3.5, 2.9, 2.4], "range_without_RPBE": [1.4, 1.2, 0.9]}}, "backward": {"rev-vdW-DF2_zero_point_change_to_the_top_eV": 0.0, "rev-vdW-DF2_prefactor_over_the_top_at_300_°C_per_s": "3.6e+13", "log10_rate_constant_per_s": {"rev-vdW-DF2": [3.7, 5.5, 6.8], "r²SCAN+rVV10": [1.5, 3.6, 5.2], "optB88-vdW": [4.1, 5.8, 7.0], "RPBE": [5.5, 7.0, 8.0], "range": [4.0, 3.4, 2.8], "range_without_RPBE": [2.6, 2.2, 1.8]}}, "from_the_gas": {"about": "Of an ideal gas that is trapped at every collision, and then either leaves or takes this step, on 15 sites a nm². It assumes a free way to where the path begins, which may be a ready hole in the layer, so the real chance may be orders of magnitude lower.", "collisions_per_site_and_s_at_10_Pa": [20000.0, 18000.0, 17000.0], "log10_chance_per_collision_if_the_way_in_is_free": {"rev-vdW-DF2": [-14.6, -12.3, -10.6], "r²SCAN+rVV10": [-14.3, -12.0, -10.4], "optB88-vdW": [-15.0, -12.7, -10.9], "RPBE": [-20.2, -16.9, -14.6], "range": [5.9, 4.9, 4.2], "range_without_RPBE": [0.7, 0.7, 0.5]}}}, "in_rev-vdW-DF2": {"apart": {"CH4*": "it lies clear of the slab", "CH3*": "C to 1 Al and 2 Ni", "H*": "H to 1 Al and 2 Ni"}, "along_the_path": {"before": {"eV_against_the_top_on_the_structures_mesh": -1.44, "parting_C1–H3_Å": 1.1, "bonded": "it lies clear of the slab"}, "top": {"eV_against_the_top_on_the_structures_mesh": 0.0, "parting_C1–H3_Å": 1.56, "bonded": "C to 1 Ni; H to 1 Ni"}, "after": {"eV_against_the_top_on_the_structures_mesh": -0.83, "parting_C1–H3_Å": 3.43, "bonded": "C to 1 Al; H to 1 Al and 2 Ni"}}, "at_the_top": {"bonds_to_the_slab_Å": {"C1–Ni(s)": [2.17], "H3–Ni(s)": [1.56]}, "own_bonds_Å": {"C1–H2": 1.1, "C1–H4": 1.1, "C1–H5": 1.1}, "bader_charge_e": -0.25, "bader_charges_e": {"C1": -0.2, "H2": 0.02, "H3": -0.07, "H4": -0.0, "H5": 0.01}, "work_function_eV": {"the_layer_alone": 4.12, "with_it": 3.94}, "wavenumbers_cm-1": "1049i 102 133 151 315 349 731 823 1151 1402 1408 1635 2940 3022 3047", "to_the_nearest_spectators_Å": ["H4–H(l) 2.44", "H2–H(l) 2.68", "H5–H(l) 2.70"], "structure_Å": "C1 0.00 0.00 2.00; H2 -0.48 -0.96 2.20; H3 0.61 0.81 0.81; H4 -0.63 0.82 2.38; H5 0.97 0.03 2.51; Ni(s) -0.01 -0.23 -0.16; H(l) -2.84 -0.08 1.88; H(l) -2.18 -2.95 1.66; H(l) 3.48 1.00 2.33"}}, "run_times": ["a search for a fragment's layers with the learned potential PET-MAD (128 atoms): 3,520 s on 16 vCPUs (AMD EPYC).", "anneals by molecular dynamics, and relaxations with a learned potential, and not DFT (84 atoms): 90 s on one shared H100.", "relaxations with a learned potential, and not DFT (84 atoms): 2 s on one shared H100.", "rev-vdW-DF2 relaxation of a slab in our DFT code, 5 runs (84 atoms): 40 to 129 s each on 16 vCPUs (AMD EPYC).", "rev-vdW-DF2 single point on a slab in our DFT code, with a search for lower electronic states, 3 runs (84 to 89 atoms): 45 to 150 s each on 16 vCPUs (AMD EPYC, Intel Xeon).", "a search for a fragment's poses with the learned potential PET-MAD (69 atoms): 105 s on 16 vCPUs (AMD EPYC).", "a search for a step's saddles with the learned potential PET-MAD, 2 runs (69 to 89 atoms): 1,048 to 1,986 s each on 16 vCPUs (AMD EPYC, Intel Xeon).", "a search for a fragment's poses among spectators with the learned potential PET-MAD (89 atoms): 264 s on 16 vCPUs (AMD EPYC).", "rev-vdW-DF2 search for a saddle and its ends in our DFT code, with the learned potential PET-MAD choosing the steps (89 atoms): 1,236 s on 16 vCPUs (Intel Xeon).", "r²SCAN+rVV10 single point on a slab in our DFT code, with a search for lower electronic states, 2 runs (84 to 89 atoms): 67 to 71 s each on 16 vCPUs (AMD EPYC).", "optB88-vdW single point on a slab in our DFT code, with a search for lower electronic states, 2 runs (84 to 89 atoms): 35 to 54 s each on 16 vCPUs (AMD EPYC, Intel Xeon).", "RPBE single point on a slab in our DFT code, with a search for lower electronic states, 2 runs (84 to 89 atoms): 24 to 75 s each on 16 vCPUs (AMD EPYC, Intel Xeon).", "rev-vdW-DF2 force constants of an adsorbate by finite differences in our DFT code (89 atoms): 591 s on 16 vCPUs (Intel Xeon)."]}